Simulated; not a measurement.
{"formula": "NdN", "space_group": "Fm-3m", "property": "relaxed structure and ground state", "method": {"name": "PBE+D3", "program": "our DFT code", "in_general": "The crystal is relaxed with density functional theory in our DFT code, a plane-wave PAW code, using PBE+D3, with spin. That is PBE, a GGA functional, with the D3(BJ) correction for dispersion forces. DFT starts from a learned potential's guess (PET-MAD or PET-OMat) where that lies near the starting structure, and from the starting structure too where the guess goes far. A few collinear magnetic orders are tried wherever a moment survives, and the relaxation keeps the starting symmetry unless such an order lowers it. All this is at 0 K, for perfectly ordered crystals, without zero-point energy, spin–orbit coupling or a Hubbard U.", "caveats": ["Holding 4f in the core can leave false steps in formation energy against La and Lu, which keep it in the valence. We haven't measured them in PBE+D3. A frozen 4f shell overstates the lanthanides' contraction. In our r²SCAN tests against measured cells, insulators' volumes were typically 2% too large with Pr or Nd and 1 to 2% too small with Dy to Tm, against 0.5% too large with Y, La or Lu.", "Our PAW files hold the 4f electrons of Nd in the core, as those of a trivalent ion, so its 4f moments and levels are left out unless a method treats that shell by name."]}, "notes": ["Nd is calculated as trivalent, with its 4f electrons held in the core, so their moment and levels are left out. Its PAW file is pslibrary's, regenerated by Quantum ESPRESSO 7.5's atomic code with an added f projector that was set by agreement with VASP.", "Holding 4f in the core can leave false steps in formation energy against La and Lu, which keep it in the valence. We haven't measured them in PBE+D3. A frozen 4f shell overstates the lanthanides' contraction. In our r²SCAN tests against measured cells, insulators' volumes were typically 2% too large with Pr or Nd and 1 to 2% too small with Dy to Tm, against 0.5% too large with Y, La or Lu."], "structure": {"cell": {"a": 5.129}, "sites": [["Nd", "4a", 0, 0, 0], ["N", "4b", 0.5, 0.5, 0.5]], "relaxed_in": "PBE+D3", "starting_structure": "a measured one from the Crystallography Open Database", "before_relaxation": {"space_group": "Fm-3m", "cell": {"a": 5.132}, "sites": [["Nd", "4a", 0, 0, 0], ["N", "4b", 0.5, 0.5, 0.5]]}}, "values": {"volume_Å3_per_atom": 16.86, "density_g_per_cm3": 7.79, "formation_energy_eV_per_atom": -1.446, "band_gap_eV": 0.0, "magnetic_order_without_4f_moments": "none"}, "measured": ["Measured at an unlisted temperature: a = 5.132 Å (Monatshefte für Chemie 111, 945, 1980; COD 1537963). The relaxed volume is 0.2% smaller."], "notes_on_the_results": {"notes": ["Relaxed NdN: space group Fm-3m, 2 atoms in the primitive cell, 16.86 Å³ per atom, 7.79 g/cm³", "Neighbours: Nd has 6 N at 2.56 Å and 12 Nd at 3.63 Å [NdN₆ octahedron]. N has 6 Nd at 2.56 Å.", "Formation energy: −1.446 eV per atom, from double hcp Nd (space group P6_3/mmc) and N₂ molecules.", "Magnetism: no moments. No lower state came from starting with parallel spins. Nd's 4f moment is left out, since its 4f electrons are held in the core.", "Band gap (PBE+D3): none, as the valence and conduction bands overlap, by at least 0.11 eV. The density of states at the Fermi level, averaged over about 0.1 eV, is 0.03 per eV per atom."]}, "run_times": {"this_calculation": ["Our DFT code, PBE+D3 single point, 4 runs (2 atoms): from 1 s (7×7×7 k-mesh, spin-polarised) to 2 s (12×12×12 k-mesh, spin-polarised, light settings) on 4 vCPUs (AMD EPYC), summing to 6 s.", "Our DFT code, PBE+D3 relaxation, 2 runs (2 atoms): 4 s (14×14×14 k-mesh, 5 steps) and 4 s (18×18×18 k-mesh, 4 steps) on 4 vCPUs (AMD EPYC).", "Our DFT code, PBE+D3 single point with band energies, 4 runs (2 atoms, 11×11×11 k-mesh): from 1 s (bands at 199 k-points) to 3 s (bands at 625 k-points) on 4 vCPUs (AMD EPYC), summing to 6 s.", "s-dftd3, D3 dispersion energies at several volumes (2 atoms): 1 s on 4 vCPUs (AMD EPYC).", "Together these used 84 vCPU-seconds."]}}